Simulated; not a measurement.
{"formula": "Ti2Ag", "space_group": "I4/mmm", "property": "formation and cohesive energy", "units": {"formation energy": "eV per atom", "cohesive energy": "eV per atom"}, "notes": ["These energies are for 0 K, without zero-point motion, and without spin–orbit coupling unless their method names it.", "The starting structure is a calculated one from the Materials Project, with 3 atoms in the primitive cell.", "A method without structure_from relaxed the crystal itself. Its time sums all of its runs on this crystal, with any search of magnetic orders. A method with structure_from starts from that ground state, whose runs its time leaves out, and so does one with relaxed_again_from, which then relaxes the crystal by its own method. Runs on elements and free atoms, which many crystals share, are mostly left out too. Machines differ, so like runs' times can differ severalfold. K-points are counted before symmetry."], "calculated": {"learned potentials": [{"method": "MACE-MPA-0 (a learned potential that was trained on PBE), at its own relaxed structure and not DFT's", "program": "UPET 0.3.1; MACE 0.3.16; ASE 3.30", "values": {"formation energy": -0.067}, "vCPU_hours": 0.29, "longest_run": "The learned potentials MACE-MPA-0, PET-MAD, PET-OMat and PET-OMATPES, relaxation in each (2 atoms): 41 s on 4 vCPUs (AMD EPYC)", "time_is_shared_with": ["PET-MAD", "PET-OMATPES", "PET-OMat"]}, {"method": "PET-MAD (a learned potential that was trained on r²SCAN), at its own relaxed structure and not DFT's", "program": "UPET 0.3.1; MACE 0.3.16; ASE 3.30", "values": {"formation energy": -0.049}, "vCPU_hours": 0.29, "longest_run": "The learned potentials MACE-MPA-0, PET-MAD, PET-OMat and PET-OMATPES, relaxation in each (2 atoms): 41 s on 4 vCPUs (AMD EPYC)", "time_is_shared_with": ["PET-OMATPES", "PET-OMat", "MACE-MPA-0"]}, {"method": "PET-OMat (a learned potential that was trained on PBE), at its own relaxed structure and not DFT's", "program": "UPET 0.3.1; MACE 0.3.16; ASE 3.30", "values": {"formation energy": -0.08}, "vCPU_hours": 0.29, "longest_run": "The learned potentials MACE-MPA-0, PET-MAD, PET-OMat and PET-OMATPES, relaxation in each (2 atoms): 41 s on 4 vCPUs (AMD EPYC)", "time_is_shared_with": ["PET-MAD", "PET-OMATPES", "MACE-MPA-0"]}, {"method": "PET-OMATPES (a learned potential that was trained on r²SCAN), at its own relaxed structure and not DFT's", "program": "UPET 0.3.1; MACE 0.3.16; ASE 3.30", "values": {"formation energy": -0.069}, "vCPU_hours": 0.29, "longest_run": "The learned potentials MACE-MPA-0, PET-MAD, PET-OMat and PET-OMATPES, relaxation in each (2 atoms): 41 s on 4 vCPUs (AMD EPYC)", "time_is_shared_with": ["PET-MAD", "PET-OMat", "MACE-MPA-0"]}], "the local density approximation": [{"method": "LDA", "program": "our DFT code", "notes": ["Its PAW files were made for PBE, and in tests two programs' LDA formation energies typically differed by 0.01 eV per atom, and by 0.02 in oxides."], "values": {"formation energy": -0.078}, "vCPU_hours": 0.057, "longest_run": "Our DFT code, LDA relaxation (3 atoms, 4,608 k-points, 6 steps): 15 s on 4 vCPUs (AMD EPYC)"}], "GGAs": [{"method": "AM05", "program": "VASP 6.6.1", "values": {"formation energy": -0.068}}, {"method": "BLYP", "program": "our DFT code", "values": {"formation energy": -0.073}, "vCPU_hours": 0.06, "longest_run": "Our DFT code, BLYP relaxation (3 atoms, 3,888 k-points, 4 steps): 16 s on 4 vCPUs (Intel Xeon)"}, {"method": "PBE", "program": "VASP 6.6.1", "values": {"formation energy": -0.067}}, {"method": "PBE", "program": "our DFT code", "values": {"formation energy": -0.069}, "vCPU_hours": 0.059, "longest_run": "Our DFT code, PBE relaxation (3 atoms, 4,096 k-points, 7 steps): 20 s on 4 vCPUs (Intel Xeon)"}, {"method": "PBEsol", "program": "our DFT code", "values": {"formation energy": -0.075}, "vCPU_hours": 0.062, "longest_run": "Our DFT code, PBEsol relaxation (3 atoms, 4,096 k-points, 6 steps): 20 s on 4 vCPUs (AMD EPYC)"}, {"method": "PBEsol", "program": "VASP 6.6.1", "values": {"formation energy": -0.076}}, {"method": "revPBE", "program": "our DFT code", "values": {"formation energy": -0.06}, "vCPU_hours": 0.061, "longest_run": "Our DFT code, revPBE relaxation (3 atoms, 4,096 k-points, 7 steps): 19 s on 4 vCPUs (Intel Xeon)"}, {"method": "RPBE", "program": "our DFT code", "values": {"formation energy": -0.057}, "vCPU_hours": 0.067, "longest_run": "Our DFT code, RPBE relaxation (3 atoms, 4,096 k-points, 8 steps): 25 s on 4 vCPUs (Intel Xeon)"}], "GGAs with dispersion forces": [{"method": "BEEF-vdW", "program": "VASP 6.6.1", "values": {"formation energy": -0.031}}, {"method": "optB86b-vdW", "program": "VASP 6.6.1", "values": {"formation energy": -0.069}}, {"method": "optB88-vdW", "program": "VASP 6.6.1", "values": {"formation energy": -0.077}}, {"method": "PBE+D3", "program": "our DFT code", "values": {"formation energy": -0.063}, "vCPU_hours": 0.066, "longest_run": "Our DFT code, PBE+D3 relaxation (3 atoms, 4,096 k-points, 6 steps): 20 s on 4 vCPUs (Intel Xeon)"}, {"method": "rev-vdW-DF2", "program": "VASP 6.6.1", "values": {"formation energy": -0.07}}, {"method": "revPBE+D3", "program": "our DFT code", "values": {"formation energy": -0.059}, "vCPU_hours": 0.061, "longest_run": "Our DFT code, revPBE+D3 relaxation (3 atoms, 4,608 k-points, 5 steps): 18 s on 4 vCPUs (Intel Xeon)"}, {"method": "rVV10", "program": "VASP 6.6.1", "values": {"formation energy": -0.055}}, {"method": "vdW-DF-cx", "program": "VASP 6.6.1", "values": {"formation energy": -0.074}}, {"method": "vdW-DF2", "program": "VASP 6.6.1", "values": {"formation energy": -0.042}}, {"method": "vdW-DF3-opt2", "program": "VASP 6.6.1", "values": {"formation energy": -0.07}}, {"method": "BEEF-vdW, with its ensemble's spread", "program": "VASP 6.6.1", "relaxed_again_from": "r²SCAN", "uncertainty_of_the_calculation": {"formation energy": 0.07}, "values": {"formation energy": -0.031}}], "meta-GGAs": [{"method": "LAK", "program": "VASP 6.6.1", "notes": ["Its formation energy is from ω-Ti (space group P6/mmm, ferrimagnetic in LAK, unlike the real metal; LAK puts this form 16 meV per atom lower than hcp Ti) and fcc Ag (space group Fm-3m)."], "values": {"formation energy": 0.058}}, {"method": "MS2", "program": "VASP 6.6.1", "values": {"formation energy": -0.082}}, {"method": "OFR2", "program": "VASP 6.6.1", "notes": ["In our tests this functional took one or more elements, which it isn't run on, to energies that seem too low by over 0.1 eV per atom. A compound could do the same."], "values": {"formation energy": -0.067}}, {"method": "revTPSS", "program": "VASP 6.6.1", "notes": ["In our tests this functional took one or more elements, which it isn't run on, to energies that seem too low by over 0.1 eV per atom. A compound could do the same."], "values": {"formation energy": -0.061}}, {"method": "r²SCAN", "program": "our DFT code", "notes": ["Its formation energy is from ω-Ti (space group P6/mmm, lower in r²SCAN than its usual form) and fcc Ag (space group Fm-3m)."], "values": {"formation energy": -0.044, "cohesive energy": 4.12}, "vCPU_hours": 0.12, "longest_run": "Our DFT code, r²SCAN relaxation (3 atoms, 4,096 k-points, 8 steps): 17 s on 16 vCPUs (Intel Xeon)"}, {"method": "r²SCAN", "program": "VASP 6.6.1", "notes": ["Its formation energy is from ω-Ti (space group P6/mmm, lower in r²SCAN than its usual form) and fcc Ag (space group Fm-3m)."], "values": {"formation energy": -0.046, "cohesive energy": 4.11}}, {"method": "r²SCAN", "program": "ABINIT 10.8.3", "notes": ["Its formation energy is from ω-Ti (space group P6/mmm, lower in r²SCAN than its usual form) and fcc Ag (space group Fm-3m)."], "values": {"formation energy": -0.05}}, {"method": "r²SCAN+D3", "program": "our DFT code", "values": {"formation energy": -0.044}, "vCPU_hours": 0.13, "longest_run": "Our DFT code, r²SCAN+D3 relaxation (3 atoms, 4,096 k-points, 7 steps): 19 s on 16 vCPUs (Intel Xeon)"}, {"method": "r²SCAN+D4", "program": "our DFT code", "values": {"formation energy": -0.036}, "vCPU_hours": 0.088, "longest_run": "Our DFT code, r²SCAN+D4 relaxation (3 atoms, 4,096 k-points, 7 steps): 11 s on 16 vCPUs (Intel Xeon)"}, {"method": "r²SCAN+rVV10", "program": "our DFT code", "notes": ["Its formation energy is from ω-Ti (space group P6/mmm, lower in r²SCAN+rVV10 than its usual form) and fcc Ag (space group Fm-3m)."], "values": {"formation energy": -0.044, "cohesive energy": 4.38}, "vCPU_hours": 0.091, "longest_run": "Our DFT code, r²SCAN+rVV10 relaxation (3 atoms, 800 k-points, 5 steps): 10 s on 4 vCPUs (AMD EPYC)"}, {"method": "r²SCAN-L", "program": "VASP 6.6.1", "notes": ["In our tests this functional took one or more elements, which it isn't run on, to energies that seem too low by over 0.1 eV per atom. A compound could do the same."], "values": {"formation energy": -0.027}}, {"method": "SCAN", "program": "VASP 6.6.1", "notes": ["Its formation energy is from ω-Ti (space group P6/mmm, ferrimagnetic in SCAN, unlike the real metal; SCAN puts this form 27 meV per atom lower than hcp Ti) and fcc Ag (space group Fm-3m)."], "values": {"formation energy": -0.076}}], "hybrid functionals": [{"method": "B3LYP", "program": "our DFT code", "values": {"formation energy": -0.043}, "vCPU_hours": 113, "longest_run": "Our DFT code, B3LYP relaxation (3 atoms, 512 k-points, 5 steps): 5.8 h on 16 vCPUs (Intel Xeon)", "notes_on_the_results": {"notes": ["Its formation energy is from ω-Ti (space group P6/mmm, ferrimagnetic in the lowest state that our search found in B3LYP, unlike the real metal; B3LYP puts this form 15 meV per atom lower than hcp Ti) and fcc Ag (space group Fm-3m)."]}}, {"method": "HSE06", "program": "our DFT code", "values": {"formation energy": -0.022}, "vCPU_hours": 101, "longest_run": "Our DFT code, HSE06 relaxation (3 atoms, 512 k-points, 5 steps): 5.0 h on 16 vCPUs (Intel Xeon)", "notes_on_the_results": {"notes": ["Its formation energy is from ω-Ti (space group P6/mmm, ferrimagnetic in the lowest state that our search found in HSE06, unlike the real metal; HSE06 puts this form 38 meV per atom lower than hcp Ti) and fcc Ag (space group Fm-3m)."]}}, {"method": "HSE06", "program": "VASP 6.6.1", "values": {"formation energy": -0.009}, "notes_on_the_results": {"notes": ["Its formation energy is from ω-Ti (space group P6/mmm, antiferromagnetic in the lowest state that our search found in HSE06, unlike the real metal; HSE06 puts this form 54 meV per atom lower than hcp Ti) and fcc Ag (space group Fm-3m)."]}}, {"method": "HSE06+D3", "program": "our DFT code", "values": {"formation energy": -0.031}, "vCPU_hours": 103, "longest_run": "Our DFT code, HSE06+D3 relaxation (3 atoms, 512 k-points, 5 steps): 3.5 h on 16 vCPUs (Intel Xeon)", "notes_on_the_results": {"notes": ["Its formation energy is from ω-Ti (space group P6/mmm, ferrimagnetic in the lowest state that our search found in HSE06+D3, unlike the real metal; HSE06+D3 puts this form 37 meV per atom lower than hcp Ti) and fcc Ag (space group Fm-3m)."]}}, {"method": "HSEsol", "program": "our DFT code", "values": {"formation energy": -0.044}, "vCPU_hours": 37, "longest_run": "Our DFT code, HSEsol relaxation (3 atoms, 512 k-points, 5 steps): 1.8 h on 16 vCPUs (AMD EPYC)", "notes_on_the_results": {"notes": ["Its formation energy is from ω-Ti (space group P6/mmm, ferrimagnetic in the lowest state that our search found in HSEsol, unlike the real metal; HSEsol puts this form 27 meV per atom lower than hcp Ti) and fcc Ag (space group Fm-3m)."]}}, {"method": "PBE0", "program": "our DFT code", "values": {"formation energy": -0.02}, "vCPU_hours": 120, "longest_run": "Our DFT code, PBE0 relaxation, unfinished (3 atoms, 512 k-points, spin-polarised): 5.0 h on 16 vCPUs (Intel Xeon)", "notes_on_the_results": {"notes": ["Its formation energy is from ω-Ti (space group P6/mmm, ferrimagnetic in the lowest state that our search found in PBE0, unlike the real metal; PBE0 puts this form 38 meV per atom lower than hcp Ti) and fcc Ag (space group Fm-3m)."]}}, {"method": "r²SCAN0", "program": "our DFT code", "values": {"formation energy": 0.028}, "vCPU_hours": 37, "longest_run": "Our DFT code, r²SCAN0 relaxation (3 atoms, 512 k-points, 5 steps): 98 min on 16 vCPUs (AMD EPYC)", "notes_on_the_results": {"notes": ["Its formation energy is from ω-Ti (space group P6/mmm, ferrimagnetic in the lowest state that our search found in r²SCAN0, unlike the real metal; r²SCAN0 puts this form 99 meV per atom lower than hcp Ti) and fcc Ag (space group Fm-3m)."]}}, {"method": "r²SCANh", "program": "our DFT code", "values": {"formation energy": -0.021}, "vCPU_hours": 35, "longest_run": "Our DFT code, r²SCANh relaxation (3 atoms, 512 k-points, 5 steps): 93 min on 16 vCPUs (AMD EPYC)", "notes_on_the_results": {"notes": ["Its formation energy is from ω-Ti (space group P6/mmm, ferrimagnetic in the lowest state that our search found in r²SCANh, unlike the real metal; r²SCANh puts this form 41 meV per atom lower than hcp Ti) and fcc Ag (space group Fm-3m)."]}}], "the RPA": [{"method": "RPA", "program": "VASP 6.6.1", "structure_from": "r²SCAN", "qualified_as": {"formation energy": "from hcp Ti"}, "uncertainty_of_the_calculation": {"formation energy": 0.03, "cohesive energy": 0.41}, "notes": ["The RPA's orbitals, r²SCAN's and not PBEsol's, were chosen here partly because they matched measured energies and volumes slightly better, in tests that may have included this crystal."], "values": {"formation energy": -0.06, "cohesive energy": 4.04}}]}, "without_a_value": [{"methods": ["AFQMC on cohesion, on r²SCAN in our DFT code"], "why": "Our set-up doesn't run it: As it's set up here, AFQMC walks closed shells at one k-point, so it takes only an insulator without moments, and this crystal isn't one."}, {"methods": ["diffusion Monte Carlo on cohesion, on r²SCAN in our DFT code"], "why": "Our set-up doesn't run it: As it's set up here, diffusion Monte Carlo takes only an insulator without moments, and this crystal isn't one."}]}